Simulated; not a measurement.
{"formula": "Mg2HfTiN4", "space_group": "P2/m", "property": "quasiparticle band gap", "method": {"name": "G₀W₀ from r²SCAN, without phonons or spin–orbit coupling, but for the values that name the coupling", "program": "dft", "known_error": "In our tests on nine chalcogenides, nitrides and silicides of early transition metals, G₀W₀ from r²SCAN missed the measured gap by 0.15 eV on average, and was usually too wide."}, "notes": ["For the gap with spin–orbit coupling, each band edge is moved as the coupling moves it in r²SCAN.", "The DFT code gives the quasiparticle levels, and our own scripts extrapolate them in plane waves and k-points and interpolate them onto a denser mesh of k-points."], "values": {"band_gap_eV": 1.67, "gap_type": "direct", "valence_top_at": "Γ", "conduction_bottom_at": "Γ", "least_direct_gap_eV": 1.67, "numerical_error_eV": 0.06, "quasiparticle_weight_at_valence_top": 0.76, "quasiparticle_weight_at_conduction_bottom": 0.75, "gap_between_the_same_states_in_r²SCAN_eV": 0.9, "gap_between_the_same_states_with_bare_exchange_eV": 9.4, "band_gap_with_spin_orbit_eV": 1.66, "gap_type_with_spin_orbit": "direct, or nearly so", "least_direct_gap_with_spin_orbit_eV": 1.66}, "structure": {"cell": {"a": 5.363, "b": 3.103, "c": 5.36, "beta": 109.45}, "sites": [["Mg", "1a", 0, 0, 0], ["Mg", "1e", 0.5, 0.5, 0], ["Hf", "1f", 0, 0.5, 0.5], ["Ti", "1g", 0.5, 0, 0.5], ["N", "2m", 0.2532, 0, 0.7356], ["N", "2n", 0.2639, 0.5, 0.2685]], "relaxed_in": "r²SCAN", "starting_structure": "a calculated one from the Alexandria database"}, "ground_state": {"method": "r²SCAN", "program": "dft", "energy_above_hull_meV_per_atom": 30, "band_gap_eV": 0.9, "band_gap_with_spin_orbit_eV": 0.88, "magnetic_order": "none"}, "notes_on_the_results": {"notes": ["On 180 k-points, with the screening and the empty bands cut off at 100 eV, G₀W₀'s gap is an unconverged 1.47 eV. Extrapolating the mesh, from 96 and 180 points, changes that by −0.01 eV. Extrapolating the basis, by runs with harder PAW files and cutoffs of up to 260 eV on a coarser mesh, and by a remainder that is fitted to higher cutoffs in small cells, changes it by +0.21 eV. The numerical error is about ±0.06 eV, mostly from the basis.", "Spin–orbit coupling changes r²SCAN's gap by under 0.02 eV."]}, "run_times": {"this_property": ["G₀W₀@r²SCAN quasiparticle energies with their ground state, 2 runs (8 atoms, 230 bands, 100 eV screening cutoff): 29 s (180 k-points) and 62 s (96 k-points) on 16 vCPUs (Intel Xeon).", "G₀W₀@r²SCAN quasiparticle energies with their ground state, 4 runs (8 atoms, 16 k-points): from 17 s (230 bands, 100 eV screening cutoff) to 97 s (840 bands, 260 eV screening cutoff) on 4 vCPUs (Intel Xeon), summing to 2.8 min.", "r²SCAN single point with band energies (8 atoms, 250 k-points, bands at 80 k-points): 11 s on 4 vCPUs (Intel Xeon).", "r²SCAN+SOC single point with band energies (8 atoms, 168 k-points, with a search for the band edges over many further k-points): 10 s on 16 vCPUs (Intel Xeon).", "Together these used 39 vCPU-minutes."]}}